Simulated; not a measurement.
{"formula": "Ba3AlSn2O9", "space_group": "P-3m1", "property": "relaxed structure and formation energy", "method": {"name": "r²SCAN", "program": "dft", "known_error": "On oxides and halides in our tests, it missed measured formation enthalpies by 0.07 eV per atom and volumes by 1% on average. Its competing phases and elements may have used any of our builds. Put on one zero, their energies agreed within 0.13 meV per atom in nine of ten, but about one magnetic run in fifty ended in another state."}, "notes": ["A learned potential took the relaxation's first steps, and DFT finished it. No distortion of lower symmetry was looked for, except any that an order of spins or orbitals brings, so the crystal may be unstable against one.", "The values with spin–orbit coupling rest on a further run, with no atom moved and the spins started along c. All the others leave it out.", "The hull is built from a list of measured and predicted phases of these elements, in the same method. Most of those were relaxed by a learned potential and then loosely by DFT, which in a few left the potential's cell as it was.", "The states at the Fermi level are averaged over about 0.1 eV.", "A label such as Ba1 counts that element's sites, in the structure's order.", "The formation energy is relative to bcc Ba, fcc Al, grey Sn and O₂ molecules.", "Our list of phases has no other structure of this formula, so none was compared.", "r²SCAN can give a metal moments that are too large, or that the real one lacks, and can choose the wrong order."], "caution": "Some of these results are doubtful; see the notes after them.", "structure": {"cell": {"a": 5.741, "c": 7.044}, "sites": [["Ba", "1a", 0, 0, 0], ["Ba", "2d", "1/3", "2/3", 0.3355], ["Al", "1b", 0, 0, 0.5], ["Sn", "2d", "1/3", "2/3", 0.8252], ["O", "3e", 0.5, 0, 0], ["O", "6i", 0.1608, 0.8392, 0.6593]], "relaxed_in": "r²SCAN", "before_relaxation": {"source": "a calculated one from the Alexandria database", "space_group": "P-3m1", "cell": {"a": 5.814, "c": 7.135}, "sites": [["Ba", "1a", 0, 0, 0], ["Ba", "2d", "1/3", "2/3", 0.3353], ["Al", "1b", 0, 0, 0.5], ["Sn", "2d", "1/3", "2/3", 0.8239], ["O", "3e", 0.5, 0, 0], ["O", "6i", 0.1605, 0.8395, 0.6589]]}}, "values": {"formation_energy_eV_per_atom": -2.542, "energy_above_hull_meV_per_atom": 85, "cohesive_energy_eV_per_atom": 5.33, "band_gap_eV": 0.0, "states_at_fermi_level_per_eV_per_atom": 0.4, "unenhanced_sommerfeld_coefficient_mJ_per_K2_per_mol_of_atoms": 0.94, "density_g_per_cm3": 6.77, "volume_Å3_per_atom": 13.41, "magnetic_order": "ferromagnetic", "kind_of_order_is_decided_in_this_method": false, "net_moment_μB_per_formula_unit": 1.0, "formation_energy_with_spin_orbit_eV_per_atom": -2.539, "band_gap_with_spin_orbit_eV": 0.0, "states_at_fermi_level_with_spin_orbit_per_eV_per_atom": 0.41, "dimensions_of_bonding": 3, "is_polar": false, "nearest_neighbours_Å": {"Al–O": 1.95, "Sn–O": 2.06, "Ba–O": 2.85}, "neighbours": {"Ba1": "12 O (6 at 2.87 and 6 at 2.88 Å) [BaO₁₂ cuboctahedron]", "Ba2": "12 O (3 at 2.85, 6 at 2.87 and 3 at 2.89 Å) [BaO₁₂ cuboctahedron]", "Al": "6 O at 1.95 Å [AlO₆ octahedron]", "Sn": "6 O (3 at 2.06 and 3 at 2.08 Å) [SnO₆ octahedron]", "O1": "2 Sn at 2.06 Å (180° apart) and 4 Ba (2 at 2.87 and 2 at 2.89 Å)", "O2": "1 Al at 1.95 Å, 1 Sn at 2.08 Å (Al–O–Sn 179°) and 4 Ba (1 at 2.85, 2 at 2.87 and 1 at 2.88 Å)"}, "shortest_distances_of_other_pairs_Å": {"Ba–Sn": 3.45, "Ba–Al": 3.51}, "lowest_mixture_of_other_formulas": [{"formula": "BaSnO3", "space_group": "Pm-3m", "share_of_atoms": 0.667, "formation_energy_eV_per_atom": -2.463, "structure_is_from": "the Materials Project"}, {"formula": "BaAl2O4", "space_group": "P6_3", "share_of_atoms": 0.233, "formation_energy_eV_per_atom": -3.326, "structure_is_from": "the Materials Project"}, {"formula": "BaO2", "space_group": "I4/mmm", "share_of_atoms": 0.1, "formation_energy_eV_per_atom": -2.087, "structure_is_from": "the Materials Project"}], "energy_above_that_mixture_meV_per_atom": 85}, "notes_on_the_results": {"notes": ["Through its 12 O, Ba1 shares faces with 6 Ba, 2 Al and 6 Sn, and corners with 12 Ba. Through its 12 O, Ba2 shares faces with 6 Ba, 3 Al and 5 Sn, and corners with 12 Ba. Through its 6 O, Al shares faces with 8 Ba, and corners with 6 Sn. Through its 6 O, Sn shares faces with 8 Ba, and corners with 3 Al and 3 Sn (Sn–O–Sn 180°).", "The magnetic order is undecided, since a rougher run with opposed spins, which are slight within the atomic spheres, ended near or below parallel spins and wasn't followed up.", "Its Fermi level lies about 0.3 eV below a gap of about 2.4 eV, with 1 hole between them for every 15 atoms. The crystal's carriers and moments are those of holes in its anions' p bands. A functional without exact exchange spreads such holes too far, and so can a hybrid on the same symmetric structure. A real crystal would probably trap them, on single anions or in bonds between two, and not be a magnetic metal."]}, "run_times": {"relaxation_and_ground_state": ["The learned potential PET-MAD, first guess at the structure, which DFT may not use (15 atoms): 10 s on 4 vCPUs (Intel Xeon).", "r²SCAN single point, 5 runs (15 atoms): from 9 s (144 k-points, light settings) to 28 s (144 k-points, spin-polarised, light settings) on 4 vCPUs (AMD EPYC), summing to 81 s.", "r²SCAN single point, 6 runs: from 8 s (15 atoms, 525 k-points) to 17 s (30 atoms, 72 k-points, spin-polarised, light settings) on 16 vCPUs (AMD EPYC), summing to 79 s.", "r²SCAN relaxation, 2 runs (15 atoms, 243 k-points): 9 s (4 steps) and 14 s (spin-polarised, 5 steps) on 16 vCPUs (AMD EPYC).", "r²SCAN single point with band energies, 2 runs (15 atoms, 525 k-points, spin-polarised): 13 s (bands at 6 k-points) and 27 s (bands at 131 k-points) on 16 vCPUs.", "r²SCAN single point with density of states (15 atoms, 100 k-points, 800-point k-mesh for the density of states, spin-polarised): 18 s on 16 vCPUs (AMD EPYC).", "r²SCAN+SOC single point with density of states (15 atoms, 100 k-points, 800-point k-mesh for the density of states): 45 s on 16 vCPUs (AMD EPYC).", "Together these used 61 vCPU-minutes."]}}